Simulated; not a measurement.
{"step": "AlH3(N(CH3)3)* → AlH3* + N(CH3)3*", "covered_by": "(Cp)*, 4 in the cell, or 2.3 a nm²", "abbreviations": {"Cp": "cyclopentadienyl, C5H5"}, "face": "Mo(110)", "about": "Part of a network of reactions for the thermal atomic layer deposition of Mo on itself. The slab was cut from the crystal at rev-vdW-DF2's lattice (a = 3.149 Å), and is 6.7 Å thick, with its lowest 50% of atoms held. In rev-vdW-DF2's tests of this slab with Cl, CO and an adatom, a finer k-mesh than the energies' moved an energy of adsorption by up to 0.03 eV (1.5%), a wider cell (where the site was the same) by 0.02 eV (0.8%), and more held layers by 0.02 eV (0.9%), where the percentages are of those energies' mean size. ", "method": "Plane-wave PAW DFT in our DFT code. rev-vdW-DF2 made the structures and vibrations, from starts that learned potentials proposed, and r²SCAN+rVV10, optB88-vdW and RPBE are single points on those structures. optB88-vdW is close kin to rev-vdW-DF2, so their agreement shows little. RPBE has no dispersion, so it binds large fragments too weakly, to the slab and to each other. A star marks what is adsorbed. Energies are electronic, with no zero-point energy unless they say so. PET-MAD ran with D3 dispersion. The slab is Mo100, with its lowest 50 atoms held, in a cell of 1.75 nm² by 25 Å, with a dipole correction. Its k-mesh is 2×2 shifted for structures and 3×3 for energies, which are extrapolated from a Gaussian smearing of 0.2 eV. Each energy had a search for lower electronic states. rev-vdW-DF2's also tested for a magnet, and the other methods have spin only where it found one. In a bond or a structure the slab's atoms are marked (s) and the layer's (l), and z is from the slab's highest atom under the layer alone. Atoms count as bonded within 1.22 times the sum of their covalent radii plus 0.1 Å, and hollows of different stacking aren't told apart. Wavenumbers are with the slab held still, so by the reduced mass the stretch of a bond to one of its atoms is too low, by up to about half where that atom is much the lighter. The layer is held still too, so the stretch of a heavy atom's bond to one of its light atoms can be several times too low. The layer's copies are spectators, and whatever the equation names is added to them. Every structure has that same count, which stay whole on the slab but are arranged anew, and its energy is taken against the layer alone, as its own search arranged it, which needn't be the lowest way. What is added can squeeze the spectators into the rest of a small cell, which can cost more than on a wide face at this coverage. Only a metal atom that is added, bare or in a complex, may bond to spectators, and not if one of its ligands is their like. Any other bond to one counts as another species, and so as another step. Whether such a layer would form, or last at a process's temperature, isn't tested here. Each reactant and product is at its lowest found, in a cell of its own with the whole layer. But AlH3(N(CH3)3)* was sought by landing the free molecule, so a lower form may lie behind a barrier. A path may pass through such a form, and the values still count from the given one.", "the_layer_alone_in_rev-vdW-DF2": {"copies_by_their_bonds": {"C to 1 Mo; C to 2 Mo (×4)": 4}}, "search": "The learned potential PET-MAD began 18 scans and 40 guesses with the bonds half made, tried tops in 48 further arrangements of the spectators, and refined the lowest. DFT tried 2 of its lowest paths, and a lower one may exist. Moves between sites, of the spectators too, are taken to be faster than the step.", "known_errors": ["Against 15 barriers of small molecules on Ru, Rh, Ir and NiAl, derived from measurements (three are those of functionals that match molecular beams, one of them RPBE), the mean absolute error was 0.41 eV (46% of the mean size) in rev-vdW-DF2, 0.50 (55%) in r²SCAN+rVV10, 0.35 (39%) in optB88-vdW and 0.16 (18%) in RPBE. On average rev-vdW-DF2 put the 7 from the gas 0.56 eV (77%) too low, the 5 splittings on the surface 0.29 eV (31%) too low and the 3 recombinations 0.28 eV (22%) too high. In rev-vdW-DF2, 29 differences between them of over 0.2 eV (0.87 on average) were 58% off, and 86% had the right sign. So rev-vdW-DF2 missed our pass mark (0.2 eV and 25%, with differences under 50% off and 85% right in sign). RPBE met it. Trends between faces are barely tested. No measured case had a halogen, a precursor or a large ligand, or was on Mo or a silicide.", "In all 26 whole reactions that were checked against tabulated enthalpies (of metal halides, carbonyls and RuO₄), all four methods put the way from the gaseous precursor to the film too far uphill, by a mean 1.6 to 1.9 eV a molecule (47% to 57% of the mean size). Their spread doesn't show this error, and how it's shared among the steps is unknown.", "That check is of clean faces. Among spectators only two values were checked, water's binding among O on Ru and CO's barrier to burning among O on Rh (with 0.44 of a layer, against the measured 0.5), and the mean absolute error was 0.18 eV (20% of the mean size) in rev-vdW-DF2, 0.33 (37%) in r²SCAN+rVV10, 0.18 (21%) in optB88-vdW and 0.27 (30%) in RPBE. These are too few for a pass.", "A lower arrangement may exist. A fragment that is no step's reactant has seldom had such a start.", "Of 161 random states and tops on covered faces, a search twice as long from another seed found one lower by over 0.1 eV for 29 (18%), by 1.12 eV at most, and only a higher one for 25. It found one for 1 of the 2 that had none.", "In 14 random cases with no spin in the narrower cells, VASP's r²SCAN+rVV10 gave the saddles' heights over their two ends within 0.008 eV of this program's on average (1.0% of their mean size), and 0.04 eV at worst."], "outcome": "The top is a saddle that was converged on DFT's forces, with a negative curvature along its mode. DFT relaxations from its two sides gave the structures before and after it. Those could stop at 0.05 eV/Å, so either may be a shelf and no true minimum.", "top_above_the_reactants_eV": {"covered": {"rev-vdW-DF2": 0.98, "r²SCAN+rVV10": 1.12, "optB88-vdW": 0.9, "RPBE": 0.7, "range": "0.42 eV, 45% of their mean size (0.22 eV without RPBE)"}, "clean": {"rev-vdW-DF2": 1.39, "r²SCAN+rVV10": 1.5, "optB88-vdW": 1.38, "RPBE": 1.48}}, "top_above_the_free_molecule_eV": {"covered": {"rev-vdW-DF2": -2.29, "r²SCAN+rVV10": -2.53, "optB88-vdW": -2.29, "RPBE": -1.08, "range": "1.45 eV, 71% of their mean size (0.24 eV without RPBE)", "signs": "agree"}, "clean": {"rev-vdW-DF2": -2.15, "r²SCAN+rVV10": -2.45, "optB88-vdW": -2.04, "RPBE": -1.11}}, "rise_of_the_top_from_the_clean_face_eV": {"rev-vdW-DF2": -0.14, "r²SCAN+rVV10": -0.08, "optB88-vdW": -0.25, "RPBE": 0.03, "range": "0.28 eV, 224% of their mean size (0.17 eV without RPBE)", "signs": "too near zero to tell"}, "entrance": "PET-MAD pressed the molecule through the layer onto the slab and lifted it off in several ways, and DFT relaxed only the highest point of the lowest one or two, with the height of its centre held and springs that keep its bonds from stretching far, which can raise it. A point whose layer then moved by over 0.8 Å is passed over, so the easiest way in may be lower. It lay 4.0 Å from the slab, and at -0.38 eV against the free molecule in rev-vdW-DF2. So no clear barrier over the gas was seen, but the potential may hide one further in.", "rates": {"about": "By transition-state theory, at kT/h over the highest in free energy of the top and the two sides, with no tunnelling, diffusion or count of equivalent paths. Where two fragments meet, a constant is per site, and is to be multiplied by both coverages. The adsorbate's atoms vibrate harmonically on a rigid slab, with imaginary modes and those under 50 cm⁻¹ raised to that, which understates the entropy of what is loosely bound. They leave out the layer's own vibrations and the entropy of its arrangements. The products apart have no energy here, so no rise to them is counted.", "°C": [200, 300, 400], "forward": {"rev-vdW-DF2_zero_point_change_to_the_top_eV": -0.08, "rev-vdW-DF2_prefactor_over_the_top_at_300_°C_per_s": "3.3e+13", "log10_rate_constant_per_s": {"rev-vdW-DF2": [3.9, 5.6, 6.9], "r²SCAN+rVV10": [2.4, 4.4, 5.8], "optB88-vdW": [4.7, 6.3, 7.4], "RPBE": [6.8, 8.1, 8.9], "range": [4.4, 3.7, 3.1], "range_without_RPBE": [2.3, 1.9, 1.6]}}, "from_the_gas": {"about": "Of an ideal gas that is trapped at every collision, and then either leaves or takes this step, on 15 sites a nm². It assumes a free way to where the path begins, which may be a ready hole in the layer, so the real chance may be orders of magnitude lower.", "collisions_per_site_and_s_at_10_Pa": [8600.0, 7800.0, 7200.0], "log10_chance_per_collision_if_the_way_in_is_free": {"rev-vdW-DF2": [0.0, 0.0, 0.0], "r²SCAN+rVV10": [0.0, 0.0, 0.0], "optB88-vdW": [0.0, 0.0, 0.0], "RPBE": [0.0, 0.0, 0.0], "range": [0.0, 0.0, 0.0], "range_without_RPBE": [0.0, 0.0, 0.0]}}}, "in_rev-vdW-DF2": {"apart": {"AlH3(N(CH3)3)*": "Al to 3 Mo; H to 1 Mo (×3)"}, "along_the_path": {"before": {"eV_against_the_top_on_the_structures_mesh": -0.81, "parting_Al1–N6_Å": 2.05, "bonded": "Al to 3 Mo; H to 1 Mo (×3)"}, "top": {"eV_against_the_top_on_the_structures_mesh": 0.0, "parting_Al1–N6_Å": 3.08, "bonded": "Al to 3 Mo; H to 1 Mo (×2)"}, "after": {"eV_against_the_top_on_the_structures_mesh": -0.11, "parting_Al1–N6_Å": 3.95, "bonded": "Al to 3 Mo; H to 1 Mo (×2)"}}, "at_the_top": {"bonds_to_the_slab_Å": {"Al1–Mo(s)": [2.65, 2.66, 2.9], "H16–Mo(s)": [1.84], "H17–Mo(s)": [1.86]}, "own_bonds_Å": {"C2–N6": 1.46, "N6–C7": 1.46, "N6–C11": 1.46, "Al1–H15": 1.6, "Al1–H16": 1.8, "Al1–H17": 1.78}, "bader_charge_e": -0.27, "bader_charges_e": {"Al1": 1.71, "C2": 0.32, "N6": -0.97, "C7": 0.32, "C11": 0.33}, "work_function_eV": {"the_layer_alone": 3.47, "with_it": 3.56}, "wavenumbers_cm-1": "36i 55 61 68 108 122 140 202 249 274 283 293 353 381 396 415 426 481 579 817 1007 1018 1020 1032 1078 1083 1127 1170 1245 1253 1381 1386 1399 1411 1422 1428 1433 1449 1451 1454 1469 1797 2817 2834 2843 2924 2973 2977 2995 3019 3025", "to_the_nearest_spectators_Å": ["H9–H(l) 2.00", "H17–H(l) 2.38", "H8–H(l) 2.73"], "structure_Å": "Al1 0.00 0.00 2.05; C2 2.28 0.83 4.54; H3 2.64 1.53 3.76; H4 2.94 0.94 5.43; H5 1.26 1.11 4.82; N6 2.31 -0.53 4.02; C7 3.67 -0.87 3.62; H8 3.99 -0.21 2.79; H9 3.72 -1.90 3.25; H10 4.39 -0.76 4.46; C11 1.79 -1.47 5.01; H12 0.76 -1.21 5.26; H13 1.81 -2.49 4.60; H14 2.40 -1.46 5.95; H15 -0.50 0.28 3.55; H16 1.59 0.77 1.69; H17 -0.24 -1.73 1.73; Mo(s) -1.57 1.11 -0.13; Mo(s) -0.64 -1.47 -0.07; Mo(s) 1.15 1.08 -0.08; H(l) 2.26 -3.00 2.42; H(l) -2.39 -2.41 2.52; H(l) 5.58 2.00 2.53"}}, "notes": ["Some of the clean face's values are from a cell of another width."], "doubts": ["Some of these results are doubtful; see the notes after them."], "notes_on_the_results": {"doubts": ["On PET-MAD 11 of 56 starts of AlH3(N(CH3)3)* broke up, so it may split where it reaches the slab, as most of those starts put it in a ready hole in the layer. Its state is only the lowest that stayed whole.", "In rev-vdW-DF2 1 of 3 starts of AlH3(N(CH3)3)* on the clean face didn't stay as they were. The lowest of those became AlH2(N(CH3)3)* + H*, 0.11 eV above the given state, which may be short-lived.", "On PET-MAD 71 of 112 starts of AlH3(N(CH3)3)* on the clean face broke up, so it may split as it lands. Its state is only the lowest that stayed whole."]}, "run_times": ["a search for a fragment's layers with the learned potential PET-MAD (190 atoms): 2,971 s on 16 vCPUs (AMD EPYC).", "anneals by molecular dynamics, and relaxations with a learned potential, and not DFT (140 atoms): 164 s on one shared H100.", "relaxations with a learned potential, and not DFT (140 atoms): 1 s on one shared H100.", "rev-vdW-DF2 relaxation of a slab in our DFT code, 4 runs (140 atoms): 162 to 389 s each on 16 vCPUs (AMD EPYC).", "rev-vdW-DF2 single point on a slab in our DFT code, with a search for lower electronic states, 2 runs (140 atoms): 88 to 511 s each on 16 vCPUs (AMD EPYC).", "a search for a fragment's poses with the learned potential PET-MAD (117 atoms): 1,320 s on 16 vCPUs (AMD EPYC).", "a search for a step's saddles with the learned potential PET-MAD, 2 runs (117 to 157 atoms): 3,589 to 4,865 s each on 16 vCPUs (AMD EPYC, Intel Xeon).", "a search for a fragment's poses among spectators with the learned potential PET-MAD (157 atoms): 1,764 s on 16 vCPUs (AMD EPYC).", "rev-vdW-DF2 search for a saddle and its ends in our DFT code, with the learned potential PET-MAD choosing the steps (157 atoms): 1,843 s on 16 vCPUs (AMD EPYC).", "r²SCAN+rVV10 single point on a slab in our DFT code, with a search for lower electronic states, 2 runs (140 to 157 atoms): 330 to 523 s each on 16 vCPUs (AMD EPYC, Intel Xeon).", "optB88-vdW single point on a slab in our DFT code, with a search for lower electronic states, 2 runs (140 to 157 atoms): 108 to 137 s each on 16 vCPUs (AMD EPYC).", "RPBE single point on a slab in our DFT code, with a search for lower electronic states, 2 runs (140 to 157 atoms): 78 to 262 s each on 16 vCPUs (AMD EPYC, Intel Xeon).", "a run of our DFT code that needed more memory (157 atoms): 412 s on 16 vCPUs (Intel Xeon).", "rev-vdW-DF2 single point on a slab in our DFT code, with a search for lower electronic states (157 atoms): 387 s on 32 vCPUs (Intel Xeon).", "rev-vdW-DF2 force constants of an adsorbate by finite differences in our DFT code, 3 runs (157 atoms): 1,635 to 2,326 s each on 16 vCPUs (AMD EPYC, Intel Xeon)."]}